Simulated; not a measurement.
{"formula": "CaLaTeSe", "space_group": "R3m", "property": "plasma frequency and Fermi velocity", "method": {"name": "r²SCAN+rVV10", "program": "The DFT code and BoltzTraP2 26.3.1", "known_error": "In our tests on 28 metals, its plasma frequencies missed the measured ones by 13% in the median and were mostly too high, most of all in the magnets Fe and FeSn, at 1.7 and 2.6 times the measured."}, "notes": ["BoltzTraP2 interpolated the bands from 208 irreducible k-points. The sums over the Fermi surface are at 300 K, without spin–orbit coupling. The plasma frequency is Drude's, unscreened. All electrons are taken to have one mean free path λ, which isn't calculated. Correlations that make electrons heavier are left out."], "values": {"plasma_frequency_eV": 3.46, "rms_fermi_velocity_1e5_m_per_s": 5.4, "resistivity_times_mean_free_path_1e-16_ohm_m2": 23.1, "lowest_plasma_frequency_eV": 3.03, "highest_plasma_frequency_eV": 3.65, "resistivity_times_mean_free_path_along_best_axis_1e-16_ohm_m2": 21.0, "resistivity_times_mean_free_path_along_worst_axis_1e-16_ohm_m2": 28.7}, "structure": {"cell": {"a": 4.341, "c": 21.821}, "sites": [["Ca", "3a", 0, 0, 0], ["La", "3a", 0, 0, 0.4873], ["Te", "3a", 0, 0, 0.2469], ["Se", "3a", 0, 0, 0.7392]], "relaxed_in": "r²SCAN+rVV10", "starting_structure": "a calculated one from the Alexandria database"}, "ground_state": {"method": "r²SCAN+rVV10", "program": "dft", "energy_above_hull_meV_per_atom": 66, "magnetic_order": "none"}, "notes_on_the_results": {"notes": ["The plasma frequency is 3.65 eV in the ab plane and 3.03 along c, with a root mean square of 3.46. On their own k-mesh, these sums have 0.46 states per eV and atom at the Fermi level.", "The resistivity times λ is 21.0 × 10⁻¹⁶ Ω m² in the ab plane and 28.7 along c, with a harmonic mean of 23.1."]}, "run_times": {"this_property": ["r²SCAN+rVV10 single point with band energies, 2 runs (4 atoms, 400 k-points): 15 s (bands at 88 k-points) and 22 s (bands at 208 k-points) on 4 vCPUs (AMD EPYC).", "r²SCAN+rVV10 single point with band energies (4 atoms, 400 k-points, bands at 320 k-points): 12 s on 16 vCPUs (AMD EPYC).", "BoltzTraP2, band interpolation and Boltzmann transport, 2 runs (4 atoms, 2 bands): 4 s (88 irreducible k-points) and 4 s (208 irreducible k-points) on 4 vCPUs (AMD EPYC).", "Together these used 6.2 vCPU-minutes."]}}